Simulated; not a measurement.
{"formula": "Ti2Rh5As", "space_group": "Pbam", "property": "Bader charges", "method": {"name": "r²SCAN, with Bader's analysis of the density", "program": "our DFT code", "known_error": "In our tests on over 100 crystals, our DFT code's and VASP's mean charges of an element differed by 0.01 e in the median, and by about 0.3 e at most, in perchlorates, where our DFT code's match a calculation with all the electrons."}, "notes": ["A Bader charge is not an oxidation state: in a salt it's usually smaller, and in an alloy it also counts how the atoms share the space.", "Our own script averages the atoms' charges, and gives any maximum of the density on a bond between two like atoms of a non-metal or metalloid to those atoms.", "Electrons between the atoms, as in an electride, count as an atom's unless the density has a maximum there."], "values": {"mean_charges_e": {"Ti": 1.56, "Rh": -0.61, "As": -0.06}, "mean_basin_volumes_Å3": {"Ti": 8.9, "Rh": 16.0, "As": 14.2}}, "structure": {"cell": {"a": 5.423, "b": 10.526, "c": 3.934}, "sites": [["Ti", "4g", 0.1707, 0.1438, 0], ["Rh", "2b", 0, 0, 0.5], ["Rh", "4g", 0.1914, 0.3924, 0], ["Rh", "4h", 0.0723, 0.7418, 0.5], ["As", "2d", 0, 0.5, 0.5]], "relaxed_in": "r²SCAN", "starting_structure": "a calculated one from the Alexandria database"}, "ground_state": {"method": "r²SCAN", "program": "our DFT code", "energy_above_hull_meV_per_atom": 0, "magnetic_order": "none"}, "run_times": {"this_property": ["Our DFT code, r²SCAN single point with Bader charges (16 atoms, 420 k-points): 26 s on 16 vCPUs (AMD EPYC)."]}}